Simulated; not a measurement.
{"formula": "Na2GaAs2", "space_group": "C2/m", "property": "plasma frequency and Fermi velocity", "method": {"name": "r²SCAN", "program": "The DFT code and BoltzTraP2 26.3.1", "known_error": "In our tests on 28 metals, its plasma frequencies missed the measured ones by 13% in the median and were mostly too high, most of all in the magnets Fe and FeSn, at 1.7 and 2.6 times the measured."}, "notes": ["The sums over the Fermi surface are at 300 K, without spin–orbit coupling. The plasma frequency is Drude's, unscreened. All electrons are taken to have one mean free path λ, which isn't calculated. Correlations that make electrons heavier are left out."], "caution": "Some of these results are doubtful; see the notes after them.", "values": {"plasma_frequency_eV": 1.18, "rms_fermi_velocity_1e5_m_per_s": 2.82, "resistivity_times_mean_free_path_1e-16_ohm_m2": 115, "lowest_plasma_frequency_eV": 0.52, "highest_plasma_frequency_eV": 1.88, "resistivity_times_mean_free_path_along_best_axis_1e-16_ohm_m2": 48.7, "resistivity_times_mean_free_path_along_worst_axis_1e-16_ohm_m2": 444}, "structure": {"cell": {"a": 12.787, "b": 4.22, "c": 9.972, "beta": 120.21}, "sites": [["Na", "4i", 0.0248, 0, 0.1768], ["Na", "4i", 0.1527, 0, 0.586], ["Ga", "4i", 0.304, 0, 0.1442], ["As", "4i", 0.3279, 0, 0.9079], ["As", "4i", 0.488, 0, 0.6181]], "relaxed_in": "r²SCAN", "starting_structure": "a calculated one from the Alexandria database"}, "ground_state": {"method": "r²SCAN", "program": "dft", "energy_above_hull_meV_per_atom": 77, "magnetic_order": "none"}, "notes_on_the_results": {"notes": ["The plasma frequency is 1.88 eV along b, 0.61 at 16° from the normal to the ab plane and 0.52 at 16° from a, with a root mean square of 1.18. On their own k-mesh, these sums have 0.16 states per eV and atom at the Fermi level.", "The resistivity times λ is 48.7 × 10⁻¹⁶ Ω m² along b, 291 at 15° from the normal to the ab plane and 444 at 15° from a, with a harmonic mean of 115.", "These figures aren't quite converged: between the two densest k-meshes that were used, the lowest, the middle and the highest plasma frequency differ by 0.01, 0.01 and 0.09 eV, and their root mean square by 5%.", "A check of the slopes at some points suggests that the interpolation makes the plasma frequency about 6% too low.", "In this method it has few carriers, whose number rests on a slight overlap of the bands, so these figures are only rough.", "The remaining notes are on the crystal's structure and ground state.", "The ground state's bands, in r²SCAN, touch or overlap only slightly, and that functional can close a real gap."]}, "run_times": {"this_property": ["r²SCAN single point with band energies, 16 runs (10 atoms, 200 k-points): from 15 s (bands at 111 k-points) to 2.0 min (bands at 2,939 k-points) on 16 vCPUs (Intel Xeon), summing to 14 min.", "BoltzTraP2, band interpolation and Boltzmann transport, 4 runs (10 atoms, 3 bands): from 2 s (262 irreducible k-points) to 14 s (1,897 irreducible k-points) on 4 vCPUs (AMD EPYC), summing to 23 s.", "BoltzTraP2, band interpolation and Boltzmann transport, 2 runs (10 atoms, 3 bands): 54 s (5,096 irreducible k-points) and 12 min (14,696 irreducible k-points) on 32 vCPUs.", "Together these used 11 vCPU-hours."]}}